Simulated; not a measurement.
{"formula": "BaSn5", "space_group": "Immm", "property": "orbital make-up of the electronic states", "method": {"name": "r²SCAN, with Löwdin's projections of the states", "program": "our DFT code", "known_error": "In our tests on 61 crystals, our DFT code and VASP agreed within 0.05 eV on a centre and 1 point on a share nine times in ten, but another choice of orbitals often changes a share by 10 to 60% of itself, and typically moves a centre by 0.1 eV, or by 0.3 for an early metal's d and 0.7 for a metal's p."}, "notes": ["Our DFT code projects the states on free atoms' orbitals, made orthogonal by Löwdin's method, and our own script averages over energy, so counts and shares are approximate.", "A shell's centre is the mean energy of the middle 80% of its filled states, over all its element's atoms, and its marks are the means around their 10% and 90% points. Its count includes its share of the bonds, so a formally empty shell has one too.", "Energies are from the Fermi level, and states are counted down to −17 eV. A shell may have gaps between its marks, so its centre is a mean and needn't be a level. Weight in a distant band can pull a mark far out, and the centre too.", "Densities of states are of both spins, and are converged to about 5%, except beside narrow peaks and in dips. Those at the Fermi level are averaged over about 0.1 eV, so beside a steep edge they take in its tail.", "The rest of the states lies in shells that aren't named, such as most elements' outer s, or in no orbital, as between the atoms. Most metals' empty p shells aren't projected on, so their neighbours' counts and shares take in part of that weight.", "The empty d shell of Ba is projected on for the shares, and not for the counts.", "The d shell of Ba is wide enough to take in part of the neighbours' states, so its weight at the Fermi level can be too high.", "These states are calculated without spin–orbit coupling, which would split Ba 5p and Sn 5p.", "The remaining notes are on the crystal's structure and ground state.", "r²SCAN puts grey tin, the reference for Sn, about 0.1 eV per atom too far below white tin, the metal (against the real difference in Mehl et al., arXiv:2010.07168). So a metal's formation energy can be about 0.1 eV too high for each Sn atom, as our fit to measured intermetallics also finds, with a wide scatter. That changes its energy above the hull only where elemental Sn is a competing phase."], "caution": "The crystal's structure or ground state is in some doubt; see the notes after the results.", "values": {"filled_shells": {"Ba 5p": {"electrons_per_atom": 6.0, "centre_eV": -13.84, "lower_mark_eV": -13.9, "upper_mark_eV": -13.5}, "Sn 5s": {"electrons_per_atom": 1.6, "centre_eV": -6.89, "lower_mark_eV": -9.7, "upper_mark_eV": -2.6}, "Sn 5p": {"electrons_per_atom": 2.6, "centre_eV": -2.72, "lower_mark_eV": -7.8, "upper_mark_eV": -0.6}}, "states_at_the_fermi_level_per_eV_per_atom": 0.41, "mean_states_per_eV_per_atom_in_ranges_from_the_fermi_level": {"−1.5 to 0 eV": 0.52, "−0.3 to 0 eV": 0.46, "0 to 0.3 eV": 0.42, "0 to 1.5 eV": 0.45}, "shares_at_the_fermi_level_percent": {"Sn 5p": 70, "Sn 5s": 13, "Ba 5d": 13, "the rest": 3}, "states_at_the_fermi_level_per_eV_per_atom_of_its_element": {"Ba 5d": 0.31, "Sn 5s": 0.065, "Sn 5p": 0.34}}, "structure": {"cell": {"a": 4.538, "b": 7.425, "c": 11.032}, "sites": [["Ba", "2a", 0, 0, 0], ["Sn", "2d", 0.5, 0, 0.5], ["Sn", "8l", 0, 0.1971, 0.3335]], "relaxed_in": "r²SCAN", "starting_structure": "a calculated one from the Alexandria database"}, "ground_state": {"method": "r²SCAN", "program": "our DFT code", "energy_above_hull_meV_per_atom": 61, "magnetic_order": "none"}, "notes_on_the_results": {"notes": ["Within 1.5 eV of the Fermi level the density of states, per eV and atom and averaged over about 0.1 eV, is highest (0.74) at the lower end of that range. Within 1.5 eV of the Fermi level it is lowest (0.38) at −0.65 eV.", "The remaining notes are on the crystal's structure and ground state.", "Another structure of this formula, one built by analogy with a form of BaGe₅, in space group Imma, lies 13 meV per atom below the crystal."]}, "run_times": {"this_property": ["Our DFT code, r²SCAN single point with density of states, 2 runs (6 atoms, 9×9×9 k-mesh, 17×17×17 k-mesh for the density of states): 29 to 33 s each on 16 vCPUs (AMD EPYC).", "Of these, the runs added for the analysis of the shells (methods run: r²SCAN) used 8.8 vCPU-minutes.", "Of these, the runs added for the analysis of the Fermi level (methods run: r²SCAN) used 7.7 vCPU-minutes.", "A calculation may also rest on runs that weren't added for it."]}}